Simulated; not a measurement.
{"formula": "BaLaGaSe4", "space_group": "P2_1/m", "property": "relaxed structure and formation energy", "method": {"name": "r²SCAN+rVV10", "program": "dft", "known_error": "On compounds with a large volume per atom in our tests, it missed measured formation enthalpies by 0.06 eV per atom and volumes by 1.7% on average. Its competing phases and elements may have used any of our builds. Put on one zero, their energies agreed within 0.13 meV per atom in nine of ten, but about one magnetic run in fifty ended in another state."}, "notes": ["A learned potential took the relaxation's first steps, and DFT finished it. No distortion of lower symmetry was looked for, except any that an order of spins or orbitals brings, so the crystal may be unstable against one.", "The hull is built from a list of measured and predicted phases of these elements, in the same method. Most of those were relaxed by a learned potential and then loosely by DFT, which in a few left the potential's cell as it was.", "A label such as Se1 counts that element's sites, in the structure's order.", "The formation energy is relative to bcc Ba, double hcp La, α-Ga and trigonal Se.", "Our list of phases has no other structure of this formula, so none was compared.", "The gap in r²SCAN+rVV10 is typically 20 to 30% too narrow, by our tests."], "values": {"formation_energy_eV_per_atom": -1.815, "energy_above_hull_meV_per_atom": 15, "cohesive_energy_eV_per_atom": 4.71, "band_gap_eV": 1.56, "gap_is_direct": false, "least_direct_gap_eV": 1.86, "density_g_per_cm3": 5.46, "volume_Å3_per_atom": 28.73, "magnetic_order": "none", "dimensions_of_bonding": 3, "is_polar": false, "nearest_neighbours_Å": {"Ga–Se": 2.38, "La–Se": 3.01, "Ba–Se": 3.19}, "neighbours": {"Ba": "8 Se at 3.19 to 3.65 Å", "La": "8 Se (6 at 3.01 to 3.09 and 2 at 3.70 Å) and 2 Ga at 3.57 and 3.65 Å [1 more Se at 4.30 Å]", "Ga": "4 Se (2 at 2.38 and 2 at 2.39 Å) [GaSe₄ tetrahedron, angles 100 to 114°]", "Se1": "1 Ga at 2.38 Å, 1 La at 3.06 Å and 3 Ba (1 at 3.25 and 2 at 3.65 Å)", "Se2": "1 Ga at 2.38 Å, 3 La (1 at 3.01 and 2 at 3.70 Å) and 1 Ba at 3.19 Å", "Se3": "1 Ga at 2.39 Å, 2 La at 3.09 Å and 2 Ba at 3.36 and 3.39 Å"}, "shortest_distances_of_other_pairs_Å": {"Ba–Ga": 3.88}, "lowest_mixture_of_other_formulas": [{"formula": "Ba2LaGaSe5", "space_group": "Pnma", "share_of_atoms": 0.429, "formation_energy_eV_per_atom": -1.969, "structure_is_from": "OQMD"}, {"formula": "BaGa2Se4", "space_group": "Cccm", "share_of_atoms": 0.333, "formation_energy_eV_per_atom": -1.274, "structure_is_from": "the Materials Project"}, {"formula": "La2Se3", "space_group": "Pnma", "share_of_atoms": 0.238, "formation_energy_eV_per_atom": -2.356, "structure_is_by_analogy": true}], "energy_above_that_mixture_meV_per_atom": 15}, "structure": {"cell": {"a": 6.893, "b": 6.963, "c": 8.813, "beta": 108.02}, "sites": [["Ba", "2e", 0.2458, 0.25, 0.437], ["La", "2e", 0.2677, 0.25, 0.9431], ["Ga", "2e", 0.7225, 0.25, 0.8134], ["Se", "2e", 0.915, 0.25, 0.631], ["Se", "2e", 0.9238, 0.25, 0.0869], ["Se", "4f", 0.4877, 0.5116, 0.7649]], "relaxed_in": "r²SCAN+rVV10", "before_relaxation": {"source": "a calculated one from the Alexandria database", "space_group": "P2_1/m", "cell": {"a": 6.989, "b": 7.058, "c": 8.908, "beta": 107.67}, "sites": [["Ba", "2e", 0.2469, 0.25, 0.4372], ["La", "2e", 0.2676, 0.25, 0.9432], ["Ga", "2e", 0.7253, 0.25, 0.8167], ["Se", "2e", 0.9198, 0.25, 0.6347], ["Se", "2e", 0.9291, 0.25, 0.0882], ["Se", "4f", 0.4901, 0.5112, 0.7681]]}}, "notes_on_the_results": {"notes": ["Through its 8 Se, Ba shares faces with 2 La, edges with 4 Ba, 2 La and 3 Ga, and corners with 2 Ba, 4 La and 2 Ga. Through its 8 Se, La shares faces with 2 Ba, edges with 2 Ba, 4 La and 4 Ga, and corners with 4 Ba and 2 La. Through its 4 Se, Ga shares edges with 3 Ba and 4 La, and corners with 2 Ba.", "No moments survive from a start with parallel spins.", "The band gap is indirect, from Γ to the zone-boundary point k = (0.5, 0, 0). The least direct gap lies at a point near k = (0.42, 0, −0.01). Here k is in the reciprocal axes of the conventional cell."]}, "run_times": {"relaxation_and_ground_state": ["The learned potential PET-MAD, first guess at the structure, which DFT may not use (14 atoms): 19 s on 4 vCPUs (AMD EPYC).", "r²SCAN+rVV10 single point (14 atoms, 24 k-points, spin-polarised): 26 s on 4 vCPUs (AMD EPYC).", "r²SCAN+rVV10 single point (14 atoms, 96 k-points): 14 s on 16 vCPUs (AMD EPYC).", "r²SCAN+rVV10 relaxation (14 atoms, 24 k-points, 6 steps): 13 s on 16 vCPUs (AMD EPYC).", "r²SCAN+rVV10 single point with band energies, 3 runs (14 atoms, 24 k-points): from 9 s (bands at 22 k-points) to 19 s (bands at 76 k-points) on 16 vCPUs (AMD EPYC), summing to 39 s.", "Together these used 21 vCPU-minutes."]}}